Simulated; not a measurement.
{"step": "Mo(EtCp)2* + O* → Mo(EtCp)* + cyclo[C(CH2CH3)(O)CHCHCHCH]*", "abbreviations": {"EtCp": "ethylcyclopentadienyl, C7H9"}, "face": "Mo(110)", "about": "Part of a network of reactions for the thermal atomic layer deposition of Mo on itself. The slab was cut from the crystal at rev-vdW-DF2's lattice (a = 3.149 Å), and is 6.7 Å thick, with its lowest 50% of atoms held. In rev-vdW-DF2's tests of this slab with Cl, CO and an adatom, a finer k-mesh than the energies' moved an energy of adsorption by up to 0.03 eV (1.5%), a wider cell (where the site was the same) by 0.02 eV (0.8%), and more held layers by 0.02 eV (0.9%), where the percentages are of those energies' mean size. ", "method": "Plane-wave PAW DFT in our DFT code. rev-vdW-DF2 made the structures and vibrations, from starts that learned potentials proposed, and r²SCAN+rVV10, optB88-vdW and RPBE are single points on those structures. optB88-vdW is close kin to rev-vdW-DF2, so their agreement shows little, and RPBE has no dispersion, so it binds large fragments too weakly. A star marks what is adsorbed. Each fragment is alone in its cell on a clean face, where a film that grows is crowded and rough. Energies are electronic, with no zero-point energy unless they say so. The slab is Mo100, with its lowest 50 atoms held, in a cell of 1.75 nm² by 27.5 Å, with a dipole correction. Its k-mesh is 2×2 shifted for structures and 3×3 for energies, which are extrapolated from a Gaussian smearing of 0.2 eV. Each energy had a search for lower electronic states. rev-vdW-DF2's also tested for a magnet, and the other methods have spin only where it found one. Wavenumbers are with the slab held still, so by the reduced mass the stretch of a bond to one of its atoms is too low, by up to about half where that atom is much the lighter. Reactants and products are each at their lowest found, and apart, from runs that aren't among those timed here. Atoms count as bonded within 1.22 times the sum of their covalent radii plus 0.1 Å, and hollows of different stacking aren't told apart.", "search": "The learned potential PET-MAD began 32 scans, and refined the lowest, which it also tried at 24 other places. Another learned potential climbed from 32 copies of the lowest tops. DFT tried 2 of the lowest paths, and a lower one may exist. Moves between sites and conformers are taken to be faster than the step. One calculator jumped between all these structures, which is the likely cause of any warning on its trajectory's energy.", "known_errors": ["Against 15 barriers of small molecules on Ru, Rh, Ir and NiAl, derived from measurements (three are those of functionals that match molecular beams, one of them RPBE), the mean absolute error was 0.41 eV (46% of the mean size) in rev-vdW-DF2, 0.50 (55%) in r²SCAN+rVV10, 0.35 (39%) in optB88-vdW and 0.16 (18%) in RPBE. On average rev-vdW-DF2 put the 7 from the gas 0.56 eV (77%) too low, the 5 splittings on the surface 0.29 eV (31%) too low and the 3 recombinations 0.28 eV (22%) too high. In rev-vdW-DF2, 29 differences between them of over 0.2 eV (0.87 on average) were 58% off, and 86% had the right sign. So rev-vdW-DF2 missed our pass mark (0.2 eV and 25%, with differences under 50% off and 85% right in sign). RPBE met it. Trends between faces are barely tested. No measured case had a halogen, a precursor or a large ligand, or was on Mo or a silicide.", "In all 26 whole reactions that were checked against tabulated enthalpies (of metal halides, carbonyls and RuO₄), all four methods put the way from the gaseous precursor to the film too far uphill, by a mean 1.6 to 1.9 eV a molecule (47% to 57% of the mean size). Their spread doesn't show this error, and how it's shared among the steps is unknown.", "A random 162 steps were searched again on PET-MAD alone, about three times as hard and from another seed. In rev-vdW-DF2 its top was over 0.1 eV lower (about 14% of a typical barrier) in 24, and that much higher in 11. Only 10 of the lower ones were converged saddles that lead to the products, and those were at most 0.5 eV lower.", "As a test of the program alone, VASP made r²SCAN+rVV10 single points on the same structures for 1099 steps of smaller fragments without spin. Its barriers differed from our DFT code's by a mean 0.004 eV (0.6% of their mean size), and by at most 0.03."], "outcome": "The top is a saddle that was converged on DFT's forces, with a negative curvature along its mode. DFT relaxations from its two sides gave the structures before and after it. Those could stop at 0.05 eV/Å, so either may be a shelf and no true minimum. It's the highest point of a path of several stages, not all of which DFT followed.", "reaction_energy_eV": {"rev-vdW-DF2": 1.57, "r²SCAN+rVV10": 1.63, "optB88-vdW": 1.64, "RPBE": 1.75, "range": "0.18 eV, 11% of their mean size (0.07 eV without RPBE)", "signs": "agree"}, "in_rev-vdW-DF2": {"apart": {"Mo(EtCp)2*": "Mo to 4 Mo; C to 1 Mo (×4); H to 1 Mo (×2); C to 2 Mo; C to 3 Mo", "O*": "O to 3 Mo", "Mo(EtCp)*": "Mo to 4 Mo; H to 1 Mo; C to 1 Mo (×3); C to 3 Mo; C to 2 Mo", "cyclo[C(CH2CH3)(O)CHCHCHCH]*": "O to 2 Mo; C to 1 Mo (×2); C to 3 Mo; C to 2 Mo"}, "along_the_path": {"before": {"eV_against_the_top_on_the_structures_mesh": -0.29, "parting_Mo1–C26_Å": 2.39, "forming_C25–O34_Å": 1.49, "bonded": "Mo to 4 Mo; C to 1 Mo (×2); C to 2 Mo (×3); O to 3 Mo"}, "top": {"eV_against_the_top_on_the_structures_mesh": 0.0, "parting_Mo1–C26_Å": 2.85, "forming_C25–O34_Å": 1.49, "bonded": "Mo to 4 Mo; C to 2 Mo (×3); C to 1 Mo; O to 3 Mo"}, "after": {"eV_against_the_top_on_the_structures_mesh": -0.97, "parting_Mo1–C26_Å": 4.23, "forming_C25–O34_Å": 1.5, "bonded": "Mo to 4 Mo; C to 2 Mo (×3); C to 1 Mo; O to 3 Mo"}}, "at_the_top": {"bonds_to_the_slab_Å": {"Mo1–Mo(s)": [2.48, 2.49, 3.07, 3.18], "C26–Mo(s)": [2.43, 2.46], "C28–Mo(s)": [2.18], "C30–Mo(s)": [2.35, 2.54], "C32–Mo(s)": [2.38, 2.5], "O34–Mo(s)": [2.11, 2.2, 2.27]}, "own_bonds_Å": {"C2–C6": 1.52, "Mo1–C9": 2.42, "C6–C9": 1.5, "Mo1–C10": 2.43, "C9–C10": 1.42, "Mo1–C12": 2.39, "C10–C12": 1.43, "Mo1–C14": 2.34, "C12–C14": 1.42, "Mo1–C16": 2.31, "C9–C16": 1.44, "C14–C16": 1.44, "C18–C22": 1.53, "C22–C25": 1.52, "C25–C26": 1.55, "C26–C28": 1.48, "C28–C30": 1.45, "C25–C32": 1.56, "C30–C32": 1.48, "C25–O34": 1.49}, "bader_charge_e": -1.59, "bader_charges_e": {"Mo1": 0.51, "C2": 0.02, "C6": 0.07, "C9": -0.08, "C10": -0.14, "C12": -0.13, "C14": -0.13, "C16": -0.24, "C18": 0.03, "C22": 0.05, "C25": 0.4, "C26": -0.32, "C28": -0.2, "C30": -0.25, "C32": -0.31, "O34": -1.1}, "work_function_eV": {"clean": 4.84, "with_it": 3.81}, "d_band_centre_of_the_bonded_atoms_when_clean_eV": -0.2, "largest_move_of_a_slab_atom_Å": 0.2, "wavenumbers_cm-1": "92i 52 66 76 78 93 94 114 116 144 155 165 177 219 225 248 254 258 265 302 307 335 344 405 424 452 468 544 553 556 567 607 626 667 681 726 733 740 753 768 792 808 815 843 876 892 900 926 932 940 949 953 977 1007 1016 1031 1036 1043 1048 1049 1068 1118 1152 1153 1209 1228 1230 1258 1271 1285 1288 1311 1326 1340 1361 1364 1371 1392 1413 1423 1438 1444 1447 1450 2650 2789 2821 2866 2905 2924 2941 2957 2968 2998 3008 3014 3015 3020 3113 3114 3119 3141"}}, "notes": ["Whatever has over nine atoms other than H is in a wider cell than the rest. Each energy is taken against its own cell's clean slab."], "doubts": ["Some of these results are doubtful; see the notes after them."], "notes_on_the_results": {"doubts": ["Mo(EtCp)2* has a ring that lies on the slab, and holds its Mo by only one carbon, so it's well on the way to splitting.", "Mo(EtCp)* has a ring that lies on the slab, and holds its Mo by only one carbon, so it's well on the way to splitting."]}, "run_times": ["a search for a fragment's poses with the learned potential PET-MAD (133 atoms): 3,957 s on 16 vCPUs (Intel Xeon).", "a search for a step's saddles with the learned potential PET-MAD (134 atoms): 3,687 s on 16 vCPUs (Intel Xeon).", "rev-vdW-DF2 search for a saddle and its ends in our DFT code, with the learned potential PET-MAD choosing the steps (134 atoms): 7,896 s on 16 vCPUs (Intel Xeon).", "rev-vdW-DF2 relaxation of a slab in our DFT code (100 atoms): 112 s on 16 vCPUs (AMD EPYC).", "rev-vdW-DF2 single point on a slab in our DFT code, with a search for lower electronic states, 2 runs (100 atoms): 46 to 698 s each on 16 vCPUs (AMD EPYC).", "r²SCAN+rVV10 single point on a slab in our DFT code, with a search for lower electronic states, 2 runs (100 to 134 atoms): 342 to 379 s each on 16 vCPUs (AMD EPYC).", "optB88-vdW single point on a slab in our DFT code, with a search for lower electronic states, 2 runs (100 to 134 atoms): 82 to 130 s each on 16 vCPUs (AMD EPYC).", "RPBE single point on a slab in our DFT code, with a search for lower electronic states, 2 runs (100 to 134 atoms): 78 to 130 s each on 16 vCPUs (AMD EPYC).", "searches for saddles and their ends with a learned potential, and not DFT (134 atoms): 27 s on one shared H100.", "a run of our DFT code that needed more memory (134 atoms): 341 s on 16 vCPUs (AMD EPYC).", "rev-vdW-DF2 single point on a slab in our DFT code, with a search for lower electronic states (134 atoms): 599 s on 32 vCPUs (Intel Xeon).", "rev-vdW-DF2 force constants of an adsorbate by finite differences in our DFT code, 6 runs (134 atoms): 1,466 to 2,990 s each on 16 vCPUs (AMD EPYC, Intel Xeon)."]}